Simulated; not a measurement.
{"what": "The passage of one Mg atom through monolayer 1T-HfSe₂ with two Se vacancies, one in each face and as close as they can be.", "series": ["Metals through monolayer 1T-HfSe₂ with two Se vacancies, one in each face and as close as they can be (the metal changes)", "Mg through openings in monolayer 1T-HfSe₂ (the opening changes)", "Mg through sheets with two chalcogen vacancies, one in each face and as close as they can be (the sheet changes)"], "method": "Plane-wave PAW DFT in our DFT code, with a smooth cutoff about 450 eV, Gaussian smearing of 0.01 eV, a dipole correction and a search for lower electronic states at each minimum and top. Structures, and every value that names no other method, are from r²SCAN+rVV10 on Γ alone, at its own lattice constant. The values of HSE06+rVV10, rev-vdW-DF2, RPBE are single points at those structures, and not their own minima or saddles. HSE06's rVV10 has our DFT code's own fitted damping. RPBE has no dispersion. VASP 6.6.1 repeated r²SCAN+rVV10's single points with its own PAW datasets, at 600 eV. Each value under energies includes the change that r²SCAN+rVV10 gave on a Γ-centred 3×3 k-mesh. The periodic cell is neutral, with one guest, and the sheet free-standing, with no substrate, metal film or field. Energies are static, with no zero-point or thermal terms, and with collinear spin and no spin–orbit coupling.", "search": "The learned potential PET-MAD-S 1.6 proposed the structures: it dropped the atom on up to ten spots of each face (or of one, where they're alike) and put it at 16 random places in the sheet, all within 3.5 Å of the defect's middle, and relaxed 10 ways through, of which 1 had its minima relaxed in DFT. The minima and tops given here were then relaxed in r²SCAN+rVV10, with every atom free and the cell fixed, the tops by a climbing elastic band. The atom was also dropped into the widest channel in r²SCAN+rVV10 itself. The path is the lowest over all those hops, which may be joined through copies by symmetry. Hops that looked far lower than the highest weren't climbed. No path was tried on which the atom stays behind in place of one of the sheet's, so a lower route may exist.", "lab_check": "The barriers are unchecked, as we found no measured one for a metal's passage through a known opening. Against related measurements, mostly on supported sheets or bulk crystals, r²SCAN+rVV10 missed two of our marks. Taking a top under the free atom's energy plus 0.3 eV as passable, it gave 4 of 5 reported outcomes (3 of them inferred with DFT's help), but not the only one that was blocked, Au at bilayer silica. For K on graphene it gave a binding 46% (0.46 eV) stronger, and a height just over 7% lower, than those on graphite, against marks of 25% and 7%. It met our marks on 6 bond lengths in graphene's holes (1.2% off on average; 4 are EXAFS fits of N-doped carbon powders) and on adatoms' sites and magnetism (5 of 6 right, but not Co's site).", "known_errors": "The search can miss a lower path or minimum. A second one, with other random starts and twice the effort, moved 5 of 58 random cases' barriers by over 0.1 eV: one down by 0.4 eV (53%), and four up by 8 to 14%. Another learned potential led DFT to a barrier over 0.1 eV lower in 2 of 27 (by 4 to 5%), and to such a deeper minimum in 1 of 28 (by 7% of its binding). Cells about twice as large moved 10 barriers by 0.05 eV on average (1.5% of their mean, but 45% of the smallest), and their binding energies by up to 7%, though the cases that depend most on the k-mesh weren't among them. In 4 cases VASP, on the same structures, differed by up to 0.02 eV in the barrier (at most 8%) and up to 0.13 eV in the binding energy (29% of that one).", "definitions": "A minimum counts if the guest has pulled none of the sheet's atoms from its place and lies within 4.3 Å of the defect's axis, or else only where no other was found. A landing is the lowest such one that an atom dropped from that side relaxed into, which can lie within the sheet, or at which the proposed paths stopped at over 2.1 Å from the middle on that side, if the way from there has the same top. A barrier is the path's top over that landing, so it leaves out the energy to get away again afterwards. The binding energy is the free atom's and the empty sheet's, less that of the deepest minimum that counts, which needn't lie on the path. A height is over the sheet's middle plane, as that lies about the atom. The solid metal is hcp Mg.", "empty_sheet": {"cell": "Hf16Se30", "unstrained_lattice_constant_A": 3.755, "faces_are_alike": true, "widest_straight_channel_radius_to_the_nuclei_A": 2.28, "cell_moment_muB": {"r²SCAN+rVV10": 2.0, "HSE06+rVV10": 2.0, "rev-vdW-DF2": 2.0, "RPBE": 2.0, "r²SCAN+rVV10 in VASP": 2.0}, "about_the_moments": "On the finer k-mesh r²SCAN+rVV10 gives the cell 1.78 μB, so these moments, and the splitting of any levels, come partly from the coarser one.", "highest_filled_and_lowest_empty_level_from_the_upper_vacuum_eV": {"r²SCAN+rVV10": [-4.89, -4.8], "HSE06+rVV10": [-4.94, -4.68]}, "about": "This is the lowest form that was found from starts near the plain cut. One whose atoms have hopped to other sites could be lower.", "largest_move_as_the_opening_relaxed_A": 0.4}, "free_atom_moment_muB": {"r²SCAN+rVV10": 0.0, "HSE06+rVV10": 0.0, "rev-vdW-DF2": 0.0, "RPBE": 0.0, "r²SCAN+rVV10 in VASP": 0.0}, "energies": {"barrier_from_above_eV": {"r²SCAN+rVV10": 1.22, "HSE06+rVV10": 1.2, "rev-vdW-DF2": 1.01, "RPBE": 1.26, "r²SCAN+rVV10 in VASP": 1.19}, "binding_energy_eV": {"r²SCAN+rVV10": 1.58, "HSE06+rVV10": 1.53, "rev-vdW-DF2": 1.38, "RPBE": 1.08, "r²SCAN+rVV10 in VASP": 1.57}, "top_over_the_free_atom_eV": {"r²SCAN+rVV10": -0.36, "HSE06+rVV10": -0.33, "rev-vdW-DF2": -0.37, "RPBE": 0.18, "r²SCAN+rVV10 in VASP": -0.38}, "deepest_minimum_over_the_solid_metal_eV": {"r²SCAN+rVV10": 0.24}, "top_over_the_solid_metal_eV": {"r²SCAN+rVV10": 1.46}, "deepest_minimum_over_an_adatom_on_the_perfect_sheet_eV": {"r²SCAN+rVV10": -0.27, "HSE06+rVV10": -0.45, "rev-vdW-DF2": -0.29, "RPBE": -0.29}, "top_over_an_adatom_on_the_perfect_sheet_eV": {"r²SCAN+rVV10": 0.95, "HSE06+rVV10": 0.75, "rev-vdW-DF2": 0.72, "RPBE": 0.97}}, "rates": {"about": "log₁₀ of the passages a second of an atom at the upper landing, by Arrhenius's law with an assumed, and not calculated, attempt frequency of 10¹³ per second. It leaves out getting away on the far side, and the atom's leaving by easier ways.", "at_100_C": {"r²SCAN+rVV10": -3.5, "HSE06+rVV10": -3.2, "rev-vdW-DF2": -0.6, "RPBE": -4.0, "spread_in_decades": 3.4}, "at_400_C": {"r²SCAN+rVV10": 3.9, "HSE06+rVV10": 4.0, "rev-vdW-DF2": 5.4, "RPBE": 3.6, "spread_in_decades": 1.9}}, "landing_from_above": {"height_A": 1.92, "nearest_neighbours_A": {"Se": [2.72, 2.72], "Hf": [3.05, 3.05]}, "guest_hirshfeld_moment_muB": 0.0, "guest_bader_charge_e": 0.8, "largest_move_of_a_sheet_atom_A": 0.29, "cell_moment_muB": {"r²SCAN+rVV10": 0.0, "HSE06+rVV10": 0.0, "rev-vdW-DF2": 0.0, "RPBE": 0.0, "r²SCAN+rVV10 in VASP": 0.0}, "about_the_moments": "On the finer k-mesh r²SCAN+rVV10 gives the cell 0.22 μB, so these moments, and the splitting of any levels, come partly from the coarser one.", "highest_filled_and_lowest_empty_level_from_the_upper_vacuum_eV": {"r²SCAN+rVV10": [-4.61, -4.47], "HSE06+rVV10": [-4.67, -4.35]}}, "top_of_the_path": {"height_A": 0.0, "nearest_neighbours_A": {"Hf": [2.77, 2.78]}, "guest_hirshfeld_moment_muB": 0.0, "guest_bader_charge_e": 1.21, "largest_move_of_a_sheet_atom_A": 0.66, "cell_moment_muB": {"r²SCAN+rVV10": 0.0, "HSE06+rVV10": 0.0, "rev-vdW-DF2": 0.0, "RPBE": 0.0, "r²SCAN+rVV10 in VASP": 0.0}, "about_the_moments": "On the finer k-mesh r²SCAN+rVV10 gives the cell 0.22 μB, so these moments, and the splitting of any levels, come partly from the coarser one.", "highest_filled_and_lowest_empty_level_from_the_upper_vacuum_eV": {"r²SCAN+rVV10": [-4.97, -4.81], "HSE06+rVV10": [-5.05, -4.7]}, "energy_of_bending_the_sheet_alone_eV": 0.48}, "path": {"about": "From above to below, in r²SCAN+rVV10, without the finer mesh. Energies count from the landing from above, and the images' include the smearing's entropy.", "steps": [{"minimum_eV": 0.0, "height_A": 1.92, "nearest_neighbours_A": {"Se": [2.72, 2.72], "Hf": [3.05, 3.05]}}, {"hop": "climbed", "images_height_A": [1.92, 1.56, 0.82, 0.0, -0.82, -1.55, -1.92], "images_eV": [0.0, 0.19, 0.96, 1.37, 0.97, 0.19, 0.0], "images_cell_moment_muB": [0, 0, 0, 0, 0, 0, 0]}, {"minimum_eV": 0.0, "height_A": -1.92, "nearest_neighbours_A": {"Se": [2.72, 2.72], "Hf": [3.05, 3.05]}}], "crosses_this_far_from_the_axis_A": 0.1}, "structures": {"about": "Cartesian positions in Å, from r²SCAN+rVV10, of the guest and of 24 of the sheet's atoms about its way.", "cell": [[15.019, 0.0, 0.0], [-7.51, 13.007, 0.0], [0.0, 0.0, 17.0]], "empty": ["Hf -1.10 1.91 0.00", "Hf -2.87 4.96 0.00", "Se -0.92 3.84 1.60", "Se -2.86 2.72 -1.60", "Hf 2.87 -4.96 0.00", "Hf 1.10 -1.91 0.00", "Se 2.86 -2.72 1.60", "Se 0.92 -3.84 -1.60", "Hf 3.10 1.79 -0.24", "Se 4.64 0.57 1.47", "Se 2.68 -0.51 -1.49", "Hf 0.95 4.90 -0.06", "Se 2.81 3.73 1.47", "Se 0.90 2.58 -1.49", "Hf 4.72 -1.63 -0.06", "Se 4.85 2.80 -1.69", "Se -4.85 -2.80 1.69", "Hf -4.72 1.63 0.06", "Se -2.68 0.51 1.49", "Se -4.64 -0.57 -1.47", "Hf -0.95 -4.90 0.06", "Hf -3.10 -1.79 0.24", "Se -0.90 -2.58 1.49", "Se -2.81 -3.73 -1.48"], "landing_from_above": ["Mg 0.02 0.01 1.87", "Hf -1.07 2.05 -0.12", "Hf -2.87 4.98 -0.05", "Se -0.93 3.88 1.58", "Se -2.93 2.75 -1.67", "Hf 2.88 -4.98 -0.05", "Hf 1.24 -1.95 -0.12", "Se 2.90 -2.74 1.59", "Se 0.92 -3.91 -1.67", "Hf 2.88 1.66 -0.10", "Se 4.60 0.52 1.55", "Se 2.80 -0.54 -1.58", "Hf 0.95 4.95 -0.05", "Se 2.76 3.73 1.55", "Se 0.93 2.70 -1.58", "Hf 4.76 -1.65 -0.05", "Se 4.71 2.72 -1.56", "Se -4.82 -2.78 1.74", "Hf -4.77 1.68 0.02", "Se -2.60 0.56 1.44", "Se -4.61 -0.56 -1.45", "Hf -0.93 -4.97 0.02", "Hf -3.10 -1.79 0.25", "Se -0.81 -2.53 1.44", "Se -2.79 -3.71 -1.45"], "top_of_the_path": ["Mg -0.06 0.09 0.00", "Hf -1.43 2.49 0.00", "Hf -2.91 5.04 0.00", "Se -0.96 4.14 1.83", "Se -3.10 2.91 -1.83", "Hf 2.97 -5.15 0.00", "Hf 1.34 -2.32 0.00", "Se 3.03 -2.90 1.71", "Se 1.00 -4.08 -1.71", "Hf 3.12 1.78 -0.10", "Se 4.67 0.54 1.55", "Se 2.62 -0.51 -1.32", "Hf 0.92 4.95 0.14", "Se 2.83 3.75 1.57", "Se 0.81 2.55 -1.26", "Hf 4.76 -1.68 0.03", "Se 4.79 2.77 -1.62", "Se -4.80 -2.76 1.63", "Hf -4.75 1.68 -0.14", "Se -2.61 0.57 1.26", "Se -4.66 -0.57 -1.57", "Hf -0.92 -4.97 -0.03", "Hf -3.10 -1.81 0.10", "Se -0.86 -2.53 1.32", "Se -2.81 -3.77 -1.55"]}, "run_times": ["relaxation with r²SCAN+rVV10 in our DFT code (3 atoms): 8 s on 8 vCPUs (AMD EPYC).", "starting structures, relaxed by the learned potential PET-MAD-S 1.6 (46 atoms): 51 s on 4 vCPUs (AMD EPYC).", "r²SCAN+rVV10 relaxations in our DFT code, with searches for lower electronic states, 19 runs (46 to 47 atoms): 120 to 891 s each on 16 vCPUs (AMD EPYC, Intel Xeon).", "a search for resting places and paths, by the learned potential PET-MAD-S 1.6 (47 atoms): 182 s on 8 vCPUs (Intel Xeon).", "r²SCAN+rVV10 climbing elastic band in our DFT code, with a search for lower electronic states at its top (47 atoms): 915 s on 16 vCPUs (AMD EPYC).", "single points in our DFT code, with searches for lower electronic states, by r²SCAN+rVV10, rev-vdW-DF2, RPBE, 4 runs (1 to 47 atoms): 26 to 2,511 s each on 16 vCPUs (AMD EPYC, AMD EPYC 9755, Intel Xeon).", "HSE06+rVV10 single point in our DFT code, started from r²SCAN+rVV10's, with searches for lower electronic states, 3 runs (1 to 47 atoms): 22 to 69 s each on one H100.", "single points in our DFT code, with searches for lower electronic states, by r²SCAN+rVV10 (46 atoms): 160 s on 16 vCPUs (Intel Xeon).", "HSE06+rVV10 single point in our DFT code, started from r²SCAN+rVV10's, with searches for lower electronic states (46 atoms): 49 s on one H200.", "r²SCAN+rVV10 relaxation of the solid metal in our DFT code (2 atoms): 8 s on 8 vCPUs (AMD EPYC)."]}